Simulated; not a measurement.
{"formula": "HfO2", "crystal": "monoclinic HfO2", "space_group": "P2_1/c", "property": "how much a point defect lowers the lattice thermal conductivity", "of": {"defect": "C on Hf's site", "site": "4e (0.2237, 0.0417, 0.2922)", "charge": -4, "unpaired_electrons": 0, "guest's_distance_from_that_site_in_r²SCAN_Å": 2.28, "masses_amu": {"C": 12.0, "Hf": 178.5}, "1e20_per_cm3_as_percent_of_the_atoms": 0.11}, "series": ["Defects on Hf's site in monoclinic HfO2, at a charge of −4, as scatterers of heat", "C on Hf's site in monoclinic HfO2, at each charge, as a scatterer of heat", "C on Hf's site in different crystals, at a charge of −4, as a scatterer of heat"], "method": {"programs": "VASP 6.6.1 for the forces, phono3py 4.13 for three-phonon scattering and the Boltzmann equation, FourPhonon 1.3 for four-phonon scattering, and our own scripts for the sum over the three lowest branches, isotope scattering (by Tamura's formula), relaxations, force constants and T-matrix", "steps": ["The defect's spin and starting structure were taken from a separate search of ours in VASP, among several structures. By that search's energies in r²SCAN, set against HSE06's band edges, this is its stable charge for Fermi levels from 4.79 to 5.68 eV above the valence-band top, in a gap of 5.68 eV.", "It was relaxed in r²SCAN in supercells of 72 and 144 sites, and from r²SCAN's structure in HSE06 and in PBEsol in 72, each at that method's own lattice constants, in a uniform background charge. Its distances and stretching constants are given for the large supercell in r²SCAN, and for the small one in the other two.", "In each of those, force constants were calculated for the guest and its first neighbours, and for any far-moved or spin-bearing atoms and their neighbours, by moves of ±0.02 Å, with symmetry used for equivalent atoms. In r²SCAN's small supercell that was done for the nearest 20 atoms, out to about the second neighbours, and every method takes the outer ones' part from there. In r²SCAN's large supercell it was also done for 6 atoms at the ends of the bonds beyond those that the strain weakens most, and every method takes their part from there. HSE06 and PBEsol take the change from the small supercell to the large one from r²SCAN. Further out, to about 9 Å, the change in the force constants comes from the defect's strain and the pure crystal's third-order constants.", "Each phonon's rate of scattering is the T-matrix's, which holds to all orders for one defect in an endless crystal (after Mingo and others, 2010). It's averaged over the defect's orientations, multiplied by the concentration, and added to the phonon's other rates. A rate that is given for a frequency is a weighted mean over the phonons within about 12% of it, each scaled to it as the fourth power (or within about 20% and as the square, for the pure crystal's). So near a sharp resonance it can be far from the rate at that very frequency. Mass and bonds interfere, so their separate parts don't add up to the whole. A resonance here is a frequency at which one scattering channel's phase shift rises through an odd multiple of π/2, where that channel scatters as strongly as it can. It may be sharp or very broad, and is counted only if the shift goes on by at least 0.1π before it falls back. The shifts are found with the crystal's spectrum smoothed over about 0.2% of its highest frequency, so a resonance that needs a sharper feature of that spectrum, such as a flat band's edge, isn't counted. In 200 tests on coarser grids of frequencies and wavevectors, 96% gave the same result within 3%. In the others the lowest resonance moved by up to 60%, or was found on only one grid.", "The pure crystal was relaxed in each method, at 0 K and with no thermal expansion. HSE06's was relaxed in r²SCAN with the hybrid's change in the forces and stress added, as found in a supercell of 72 atoms.", "Its harmonic force constants come from moving each atom by ±0.02 Å, in r²SCAN in a supercell of 144 atoms. HSE06's and PBEsol's are those, plus the method's own difference from r²SCAN in 72 atoms. Each supercell has one k-point, away from Γ, and a cutoff of 420 eV. The dipoles' long-range part has VASP's Born charges in PBEsol, and the electronic permittivity in r²SCAN from our DFT code. It's multiplied by 1.03 in HSE06 and 0.92 in PBEsol, as fitted to their distant force constants.", "Its third- and fourth-order constants were fitted to the forces in small, randomly shaken supercells, in r²SCAN and in PBEsol. HSE06 has no fit of its own. It takes r²SCAN's, with the third order multiplied by 1.02, the ratio of the two methods' cubic forces in one shaken supercell.", "The conductivity is the lattice's alone, with three-phonon, four-phonon and natural isotope scattering, and is a mean over directions unless one is named. Relaxation times were summed over a mesh of 2,197 wavevectors, except in the three lowest branches, which our own script summed over 6,000 distinct ones that crowd towards Γ. There the three- and four-phonon rates are interpolated, with the three-phonon ones near Γ calculated on meshes two and four times as fine. For longer waves than were calculated, both are taken to fall as the square of the frequency. What the full solution of the Boltzmann equation adds to the relaxation times' result was taken from a mesh of 125 wavevectors, and the tunnelling between branches was added."], "known_error": "This method missed our pass mark against measurements at 300 K. For 11 impurities that give few free carriers, r²SCAN's added thermal resistivity is typically off by a factor of 1.6, either way, where the mark was 1.5. The worst three are off by 2.5 to 3, and the conductivity itself typically by 22%. Of 21 pairs of their samples that differ clearly, 15 are in the right order. A twelfth impurity gave no result. No oxide is in that check. It's much worse for dopants that give free carriers. For five in Si, 3C-SiC and GaN, the measured added resistivity is typically four times r²SCAN's, and can be far more, probably because the carriers' own scattering is left out. So these values aren't those of a crystal with that many free carriers. The change in the force constants is cut off beyond the nearest atoms, in every method alike. Against r²SCAN's own forces for a frozen sound wave, on ten dopants, that put the bonds' part of the scattering off by about 10% in the middle of the acoustic band, and by a typical factor of 1.5 (2.7 at worst) at the lowest frequencies tested, either way. Against published calculations of 12 defects, r²SCAN's added resistivity is within 40% for nine. For three shallow dopants it's about two to four times smaller than theirs, which we haven't explained."}, "results": {"r²SCAN": {"mean_conductivity_at_300_K_without_free_carriers_W_per_m_K": {"pure": 13.1, "1e17 per cm³": 13.1, "1e18 per cm³": 13.0, "1e19 per cm³": 12.3, "1e20 per cm³": 8.65, "1e21 per cm³": 3.78}, "defects_per_cm3_that_lower_it_by": {"a tenth": 1.7e+19, "half": 2.4e+20}, "with_1e20_defects_per_cm3": {"fall_at_300_K_percent": 34, "added_thermal_resistivity_at_300_K_m_K_per_kW": 39, "conductivity_at_300_K_with_part_of_the_scattering_W_per_m_K": {"the change of mass alone": 12.2, "the change of the bonds alone": 8.07}, "other_conductivities_W_per_m_K": {"along a, at 300 K": {"pure": 13.1, "with_defects": 8.66}, "along b, at 300 K": {"pure": 14.9, "with_defects": 9.63}, "across a and b, at 300 K": {"pure": 11.2, "with_defects": 7.66}, "at 200 K": {"pure": 21.7, "with_defects": 11.6}, "at 400 K": {"pure": 9.51, "with_defects": 7.01}, "at 600 K": {"pure": 6.32, "with_defects": 5.19}, "with boundaries that limit free paths to 20 nm, at 300 K": {"pure": 5.41, "with_defects": 4.04}, "with boundaries that limit free paths to 100 nm, at 300 K": {"pure": 8.42, "with_defects": 5.57}, "with boundaries that limit free paths to 1000 nm, at 300 K": {"pure": 11.4, "with_defects": 7.25}}, "below_which_half_of_the_heat_is_carried_by_relaxation_times_at_300_K": {"frequency_THz": {"pure": 2.3}, "free_path_nm": {"pure": 41}}, "mean_scattering_rates_of_phonons_at_300_K_per_ns": {"1.5 THz": {"by_the_defects": 22, "by_their_mass_alone": 0.86, "by_their_bonds_alone": 52, "in_the_pure_crystal": 40}, "2 THz": {"by_the_defects": 76, "by_their_mass_alone": 2.6, "by_their_bonds_alone": 160, "in_the_pure_crystal": 61}, "3 THz": {"by_the_defects": 140, "by_their_mass_alone": 14, "by_their_bonds_alone": 140, "in_the_pure_crystal": 120}, "4 THz": {"by_the_defects": 140, "by_their_mass_alone": 39, "by_their_bonds_alone": 150, "in_the_pure_crystal": 180}, "6 THz": {"by_the_defects": 160, "by_their_mass_alone": 52, "by_their_bonds_alone": 160, "in_the_pure_crystal": 330}, "8 THz": {"by_the_defects": 190, "by_their_mass_alone": 16, "by_their_bonds_alone": 190, "in_the_pure_crystal": 670}}}, "lowest_resonance": {"frequency_THz": 4.4}, "the_guest's_neighbours": [{"to": "1 O", "distance_Å": 1.46, "stretching_constant_eV_per_Å2": 9.7}, {"to": "1 O", "distance_Å": 1.46, "stretching_constant_eV_per_Å2": 11.3}, {"to": "1 Hf", "distance_Å": 2.2, "stretching_constant_eV_per_Å2": 11.3}, {"to": "1 Hf", "distance_Å": 2.2, "stretching_constant_eV_per_Å2": 10.3}, {"to": "1 O", "distance_Å": 2.91, "stretching_constant_eV_per_Å2": 1.8}, {"to": "1 O", "distance_Å": 3.22, "stretching_constant_eV_per_Å2": -0.6}, {"to": "1 O", "distance_Å": 3.52, "stretching_constant_eV_per_Å2": -0.5}, {"to": "1 O", "distance_Å": 4.22, "stretching_constant_eV_per_Å2": 0.0}, {"to": "1 O", "distance_Å": 4.52, "stretching_constant_eV_per_Å2": -0.1}], "Hf's_neighbours_in_the_pure_crystal": [{"to": "1 O", "distance_Å": 2.03, "stretching_constant_eV_per_Å2": 7.6}, {"to": "1 O", "distance_Å": 2.04, "stretching_constant_eV_per_Å2": 6.7}, {"to": "2 O", "distance_Å": 2.13, "stretching_constant_eV_per_Å2": 4.0}, {"to": "1 O", "distance_Å": 2.15, "stretching_constant_eV_per_Å2": 3.6}, {"to": "1 O", "distance_Å": 2.22, "stretching_constant_eV_per_Å2": 0.2}, {"to": "1 O", "distance_Å": 2.24, "stretching_constant_eV_per_Å2": 1.1}], "principal_stiffnesses_against_moving_that_atom_alone_eV_per_Å2": {"C": [11.6, 22.5, 33.0], "Hf in the pure crystal": [23.6, 24.7, 25.1]}}, "HSE06": {"mean_conductivity_at_300_K_without_free_carriers_W_per_m_K": {"pure": 13.0, "1e17 per cm³": 13.0, "1e18 per cm³": 13.0, "1e19 per cm³": 12.2, "1e20 per cm³": 8.65, "1e21 per cm³": 3.81}, "defects_per_cm3_that_lower_it_by": {"a tenth": 1.7e+19, "half": 2.5e+20}, "with_1e20_defects_per_cm3": {"fall_at_300_K_percent": 34, "added_thermal_resistivity_at_300_K_m_K_per_kW": 39, "conductivity_at_300_K_with_part_of_the_scattering_W_per_m_K": {"the change of mass alone": 12.2, "the change of the bonds alone": 8.08}, "other_conductivities_W_per_m_K": {"along a, at 300 K": {"pure": 13.2, "with_defects": 8.73}, "along b, at 300 K": {"pure": 14.6, "with_defects": 9.45}, "across a and b, at 300 K": {"pure": 11.4, "with_defects": 7.78}, "at 200 K": {"pure": 21.7, "with_defects": 11.6}, "at 400 K": {"pure": 9.49, "with_defects": 7.01}, "at 600 K": {"pure": 6.31, "with_defects": 5.2}, "with boundaries that limit free paths to 20 nm, at 300 K": {"pure": 5.4, "with_defects": 4.03}, "with boundaries that limit free paths to 100 nm, at 300 K": {"pure": 8.4, "with_defects": 5.56}, "with boundaries that limit free paths to 1000 nm, at 300 K": {"pure": 11.3, "with_defects": 7.25}}, "below_which_half_of_the_heat_is_carried_by_relaxation_times_at_300_K": {"frequency_THz": {"pure": 2.3}, "free_path_nm": {"pure": 41}}, "mean_scattering_rates_of_phonons_at_300_K_per_ns": {"1.5 THz": {"by_the_defects": 21, "by_their_mass_alone": 0.84, "by_their_bonds_alone": 46, "in_the_pure_crystal": 40}, "2 THz": {"by_the_defects": 74, "by_their_mass_alone": 2.5, "by_their_bonds_alone": 160, "in_the_pure_crystal": 61}, "3 THz": {"by_the_defects": 140, "by_their_mass_alone": 14, "by_their_bonds_alone": 140, "in_the_pure_crystal": 120}, "4 THz": {"by_the_defects": 140, "by_their_mass_alone": 38, "by_their_bonds_alone": 150, "in_the_pure_crystal": 190}, "6 THz": {"by_the_defects": 170, "by_their_mass_alone": 53, "by_their_bonds_alone": 160, "in_the_pure_crystal": 330}, "8 THz": {"by_the_defects": 190, "by_their_mass_alone": 17, "by_their_bonds_alone": 190, "in_the_pure_crystal": 670}}}, "lowest_resonance": {"frequency_THz": 3.0}, "the_guest's_neighbours": [{"to": "1 O", "distance_Å": 1.44, "stretching_constant_eV_per_Å2": 13.5}, {"to": "1 O", "distance_Å": 1.45, "stretching_constant_eV_per_Å2": 12.4}, {"to": "1 Hf", "distance_Å": 2.2, "stretching_constant_eV_per_Å2": 11.1}, {"to": "1 Hf", "distance_Å": 2.21, "stretching_constant_eV_per_Å2": 10.1}, {"to": "1 O", "distance_Å": 2.93, "stretching_constant_eV_per_Å2": 1.8}, {"to": "1 O", "distance_Å": 3.19, "stretching_constant_eV_per_Å2": -0.7}, {"to": "1 O", "distance_Å": 3.49, "stretching_constant_eV_per_Å2": -0.5}, {"to": "1 O", "distance_Å": 4.17, "stretching_constant_eV_per_Å2": 0.0}, {"to": "1 O", "distance_Å": 4.48, "stretching_constant_eV_per_Å2": -0.1}], "Hf's_neighbours_in_the_pure_crystal": [{"to": "1 O", "distance_Å": 2.03, "stretching_constant_eV_per_Å2": 7.2}, {"to": "1 O", "distance_Å": 2.04, "stretching_constant_eV_per_Å2": 6.5}, {"to": "2 O", "distance_Å": 2.12, "stretching_constant_eV_per_Å2": 4.0}, {"to": "1 O", "distance_Å": 2.15, "stretching_constant_eV_per_Å2": 3.6}, {"to": "1 O", "distance_Å": 2.22, "stretching_constant_eV_per_Å2": -0.2}, {"to": "1 O", "distance_Å": 2.23, "stretching_constant_eV_per_Å2": 1.0}], "principal_stiffnesses_against_moving_that_atom_alone_eV_per_Å2": {"C": [13.2, 24.9, 36.1], "Hf in the pure crystal": [24.0, 25.2, 25.5]}}, "PBEsol": {"mean_conductivity_at_300_K_without_free_carriers_W_per_m_K": {"pure": 13.2, "1e17 per cm³": 13.2, "1e18 per cm³": 13.1, "1e19 per cm³": 12.3, "1e20 per cm³": 8.57, "1e21 per cm³": 3.71}, "defects_per_cm3_that_lower_it_by": {"a tenth": 1.6e+19, "half": 2.3e+20}, "with_1e20_defects_per_cm3": {"fall_at_300_K_percent": 35, "added_thermal_resistivity_at_300_K_m_K_per_kW": 41, "conductivity_at_300_K_with_part_of_the_scattering_W_per_m_K": {"the change of mass alone": 12.3, "the change of the bonds alone": 8.02}, "other_conductivities_W_per_m_K": {"along a, at 300 K": {"pure": 13.0, "with_defects": 8.47}, "along b, at 300 K": {"pure": 15.4, "with_defects": 9.71}, "across a and b, at 300 K": {"pure": 11.3, "with_defects": 7.51}, "at 200 K": {"pure": 22.2, "with_defects": 11.6}, "at 400 K": {"pure": 9.56, "with_defects": 6.93}, "at 600 K": {"pure": 6.33, "with_defects": 5.14}, "with boundaries that limit free paths to 20 nm, at 300 K": {"pure": 5.37, "with_defects": 3.96}, "with boundaries that limit free paths to 100 nm, at 300 K": {"pure": 8.44, "with_defects": 5.47}, "with boundaries that limit free paths to 1000 nm, at 300 K": {"pure": 11.4, "with_defects": 7.12}}, "below_which_half_of_the_heat_is_carried_by_relaxation_times_at_300_K": {"frequency_THz": {"pure": 2.3}, "free_path_nm": {"pure": 42}}, "mean_scattering_rates_of_phonons_at_300_K_per_ns": {"1.5 THz": {"by_the_defects": 25, "by_their_mass_alone": 0.9, "by_their_bonds_alone": 83, "in_the_pure_crystal": 40}, "2 THz": {"by_the_defects": 89, "by_their_mass_alone": 2.7, "by_their_bonds_alone": 140, "in_the_pure_crystal": 60}, "3 THz": {"by_the_defects": 140, "by_their_mass_alone": 14, "by_their_bonds_alone": 140, "in_the_pure_crystal": 120}, "4 THz": {"by_the_defects": 140, "by_their_mass_alone": 39, "by_their_bonds_alone": 140, "in_the_pure_crystal": 180}, "6 THz": {"by_the_defects": 170, "by_their_mass_alone": 52, "by_their_bonds_alone": 160, "in_the_pure_crystal": 320}, "8 THz": {"by_the_defects": 190, "by_their_mass_alone": 16, "by_their_bonds_alone": 200, "in_the_pure_crystal": 670}}}, "lowest_resonance": {"frequency_THz": 4.4}, "the_guest's_neighbours": [{"to": "1 O", "distance_Å": 1.44, "stretching_constant_eV_per_Å2": 13.1}, {"to": "1 O", "distance_Å": 1.45, "stretching_constant_eV_per_Å2": 10.7}, {"to": "1 Hf", "distance_Å": 2.21, "stretching_constant_eV_per_Å2": 10.1}, {"to": "1 Hf", "distance_Å": 2.23, "stretching_constant_eV_per_Å2": 8.6}, {"to": "1 O", "distance_Å": 2.92, "stretching_constant_eV_per_Å2": 1.7}, {"to": "1 O", "distance_Å": 3.16, "stretching_constant_eV_per_Å2": -0.6}, {"to": "1 O", "distance_Å": 3.45, "stretching_constant_eV_per_Å2": -0.5}, {"to": "1 O", "distance_Å": 4.15, "stretching_constant_eV_per_Å2": 0.0}, {"to": "1 O", "distance_Å": 4.46, "stretching_constant_eV_per_Å2": -0.1}], "Hf's_neighbours_in_the_pure_crystal": [{"to": "1 O", "distance_Å": 2.03, "stretching_constant_eV_per_Å2": 7.2}, {"to": "1 O", "distance_Å": 2.04, "stretching_constant_eV_per_Å2": 6.7}, {"to": "2 O", "distance_Å": 2.13, "stretching_constant_eV_per_Å2": 4.1}, {"to": "1 O", "distance_Å": 2.15, "stretching_constant_eV_per_Å2": 3.5}, {"to": "1 O", "distance_Å": 2.22, "stretching_constant_eV_per_Å2": 0.3}, {"to": "1 O", "distance_Å": 2.22, "stretching_constant_eV_per_Å2": 1.7}], "principal_stiffnesses_against_moving_that_atom_alone_eV_per_Å2": {"C": [11.7, 22.5, 33.1], "Hf in the pure crystal": [23.0, 24.4, 24.5]}}}, "agreement": "At 300 K, 1e20 of these defects per cm³ lower the mean conductivity by 34% in r²SCAN, 34% in HSE06 and 35% in PBEsol. So the methods agree closely on the added resistivity, whose largest value is 1.06 times the smallest. Beside that of the Hf that it replaces, the guest's mean stiffness is 9% lower in r²SCAN, 1% lower in HSE06 and 6% lower in PBEsol. In every method the change of the bonds alone scatters more than that of mass. The lowest resonance is at 4.4 THz in r²SCAN, 3.0 THz in HSE06 and 4.4 THz in PBEsol.", "structure": {"host": {"cell_in_Å": {"r²SCAN": {"a": 5.09, "b": 5.158, "c": 5.266, "β": 99.473}, "HSE06": {"a": 5.091, "b": 5.147, "c": 5.263, "β": 99.523}, "PBEsol": {"a": 5.075, "b": 5.156, "c": 5.243, "β": 99.625}}, "sites_in_r²SCAN": [["Hf", "4e", 0.2237, 0.0417, 0.2922], ["O", "4e", 0.0523, 0.7422, 0.5209], ["O", "4e", 0.4295, 0.1655, 0.6568]], "starting_structure": "a measured one from the Crystallography Open Database"}, "the_guest's_place_in_r²SCAN_as_fractions_of_the_cell": [0.447, 0.408, 0.442], "nearby_atoms_in_r²SCAN_in_Å_from_the_guest_with_x_along_a_and_y_in_the_plane_of_a_and_b": [["C", 0.0, 0.0, 0.0], ["O", -0.07, -1.1, 0.96], ["O", 0.03, -0.41, -1.4], ["Hf", 1.78, 0.65, -1.13], ["Hf", -1.42, 0.31, 1.65], ["O", 0.82, 2.44, -0.64], ["O", 0.22, 1.5, 2.18], ["O", 2.63, -0.82, 0.19], ["O", -2.12, 1.88, 0.4], ["O", -2.82, -0.63, 0.34], ["Hf", 1.46, -2.39, 1.28], ["O", 0.86, -3.06, -0.48], ["O", -1.63, 1.82, -2.17], ["Hf", -0.62, 0.21, -3.32], ["Hf", -3.16, 0.63, -1.19], ["Hf", 1.43, 2.85, 1.36]]}, "notes": {"on all the methods": ["These values are for this defect alone, spread at random, with no clusters or precipitates. The higher concentrations may be far more than the crystal can dissolve.", "A charged defect comes with free carriers or with other defects that balance its charge, and their own scattering is left out, as is any heat that carriers conduct. For a shallow dopant, the free carriers can scatter more than the dopant does.", "The charge's pull on the ions is included only within the supercell. In 16 tests in r²SCAN, carrying it on to 11 Å by Coulomb's law typically raised the added resistivity by about 10% (from −4 to +21%), so it's probably a little low here, unless other charges screen that pull. The rates at the lowest frequencies typically rose by half, and at most nearly threefold, while some others fell. In 56 more tests it moved the lowest resonance by over 10% in about a tenth, and at most by a factor of two.", "In r²SCAN the guest has moved 2.3 Å off the site of the Hf that it replaces, so it isn't a plain substitution, and is more like an interstitial beside a vacancy.", "Spin–orbit coupling is left out.", "In r²SCAN, the added resistivity at 1e20 per cm³ changes by 0.91% without the finest mesh of wavevectors, by relaxation times, and by 3% if the second neighbours' own force constants come from the strain alone.", "One of the pure crystal's shear moduli can be found from its long waves in two ways, which elasticity requires to agree. As speeds of sound, they differ by 9% in r²SCAN, probably from errors in the supercell's most distant force constants. ", "The fit of r²SCAN's third-order constants leaves 9.4% of the cubic forces unexplained, against 3 to 6% in most of our crystals, so the pure crystal's scattering is less sure.", "The pure crystal's own force constants and scattering rates were calculated once beforehand, in 731 core-hours, which the runs below leave out.", "VASP prints its BRMIX warning once in a charged cell's first, rough run, since that starts from neutral atoms' density. That one is harmless."]}, "run_times": ["r²SCAN relaxation in VASP (72 atoms): 653 s on 16 vCPUs (AMD EPYC).", "r²SCAN force constants in VASP, 4 runs (72 atoms): 1,715 to 2,926 s each on 16 vCPUs (AMD EPYC).", "the change in the force constants, and the supercell's stability, 10 runs: 2 to 3 s each on 4 vCPUs (AMD EPYC, Intel Xeon).", "r²SCAN relaxation in VASP, 2 runs (144 atoms): 816 to 1,629 s each on 32 vCPUs (AMD EPYC).", "r²SCAN force constants in VASP, 8 runs (144 atoms): 1,686 to 3,890 s each on 32 vCPUs (AMD EPYC, Intel Xeon).", "the T-matrix, and the Boltzmann equation in phono3py, 3 runs: 218 to 234 s each on 16 vCPUs (AMD EPYC, Intel Xeon).", "the scattering's phase shifts, for any resonances, 3 runs: 73 to 81 s each on 16 vCPUs (AMD EPYC, Intel Xeon).", "HSE06 relaxation in VASP, 2 runs (72 atoms): 588 to 1,719 s each on 16 vCPUs (AMD EPYC, Intel Xeon).", "HSE06 force constants in VASP, 10 runs (72 atoms): 1,558 to 2,658 s each on 16 vCPUs (AMD EPYC, Intel Xeon).", "PBEsol relaxation in VASP (72 atoms): 258 s on 16 vCPUs (AMD EPYC).", "PBEsol force constants in VASP (72 atoms): 1,743 s on 16 vCPUs (AMD EPYC)."]}